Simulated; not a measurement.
{"fragment": "Rh(CH3C(O)CHC(CH2)O)(CO)2", "formula": "RhC7H6O4", "face": "Rh(211)", "about": "Part of a network of reactions for the thermal atomic layer deposition of Rh on itself. The slab was cut from the crystal at rev-vdW-DF2's lattice (a = 3.811 Å), and is 8.4 Å thick, with its lowest 50% of atoms held. It has (111) terraces three atoms wide, between (100) steps. In rev-vdW-DF2's tests of this slab with Cl, CO and an adatom, a finer k-mesh than the energies' moved an energy of adsorption by up to 0.02 eV (1.3%), a wider cell (where the site was the same) by 0.006 eV (0.4%), and more held layers by 0.03 eV (1.7%), where the percentages are of those energies' mean size. The clean slab has no moment in rev-vdW-DF2, but r²SCAN+rVV10 has a magnetic state that is 2 meV an atom lower, which isn't used.", "method": "Plane-wave PAW DFT. rev-vdW-DF2 made the structures and vibrations, from starts that learned potentials proposed, and r²SCAN+rVV10, optB88-vdW and RPBE are single points on those structures. optB88-vdW is close kin to rev-vdW-DF2, so their agreement shows little, and RPBE has no dispersion, so it binds large fragments too weakly. A star marks what is adsorbed. Each fragment is alone in its cell on a clean face, where a film that grows is crowded and rough. Energies are electronic, with no zero-point energy unless they say so. The slab is Rh120, with its lowest 60 atoms held, in a cell of 1.78 nm² by 25 Å, with a dipole correction. Its k-mesh is 2×2 shifted for structures and 2×2 shifted for energies, which are extrapolated from a Gaussian smearing of 0.2 eV. Each energy had a search for lower electronic states. rev-vdW-DF2's also tested for a magnet, and the other methods have spin only where it found one. Free molecules and solids were relaxed in rev-vdW-DF2 too, in cells and meshes of their own, and each method has one cutoff for them and the slab. Atoms count as bonded within 1.22 times the sum of their covalent radii plus 0.1 Å, and hollows of different stacking aren't told apart. Wavenumbers are with the slab held still, so by the reduced mass the stretch of a bond to one of its atoms is too low, by up to about half where that atom is much the lighter.", "search": "The learned potential PET-MAD relaxed 112 starts, which were made by docking it at random sites. It then tried 96 changes to the lowest. Another learned potential relaxed 144 more starts. DFT relaxed 4 of the proposed structures.", "known_errors": ["Against 9 binding energies of H, O and small molecules on Ru, Rh and Ir, derived from measurements, the mean absolute error was 0.33 eV (29% of the mean size) in rev-vdW-DF2, 0.49 (43%) in r²SCAN+rVV10, 0.33 (29%) in optB88-vdW and 0.29 (25%) in RPBE. In rev-vdW-DF2, all of them were too strong. RPBE's error is mostly that of NH₃ and two alkanes, which it binds too weakly or not at all. In rev-vdW-DF2, 7 differences between them of over 0.2 eV (0.61 on average) were 25% off, and 100% had the right sign. So rev-vdW-DF2 missed our pass mark (0.2 eV and 25%, with differences under 50% off and 85% right in sign). Trends between faces are barely tested. No measured case had a halogen, a precursor or a large ligand, or was on Mo or a compound.", "In all 26 whole reactions that were checked against tabulated enthalpies (of metal halides, carbonyls and RuO₄), all four methods put the way from the gaseous precursor to the film too far uphill, by a mean 1.6 to 1.9 eV a molecule (47% to 57% of the mean size). Their spread doesn't show this error, and how it's shared among the steps is unknown.", "A random 75 early fragments were searched again, about three times as hard and from another seed. In rev-vdW-DF2 that found a state over 0.1 eV lower (3% of a mean formation energy) in 6 of them, by at most 0.8 eV. The larger ones among them had had about 50 to 65 starts on PET-MAD, where later ones have 112."], "first_starts_that_became_something_else_on_PET-MAD": {"Rh(CH3C(O)CHC(CH2)O)(CO)* + CO*": 5, "Rh(CO)2* + CH3C(O)CHC(CH2)O*": 2, "Rh(CH3C(O)CC(CH2)O)(CO)2* + H*": 2, "Rh(CH3C(O)CHC(CH2)(O)CO)(CO)*": 1}, "formation_energy_eV": {"reaction": "Rh(solid) + 7 CH4(g) + 4 H2O(g) → Rh(CH3C(O)CHC(CH2)O)(CO)2* + 15 H2(g)", "rev-vdW-DF2": 5.89, "r²SCAN+rVV10": 6.48, "optB88-vdW": 5.62, "RPBE": 9.18, "range": "3.56 eV, 52% of their mean size (0.86 eV without RPBE)", "signs": "agree"}, "in_rev-vdW-DF2": {"bonded": "Rh to 5 Rh; C to 1 Rh (×5); O to 1 Rh (×2)", "bonds_to_the_slab_Å": {"Rh1–Rh(s)": [2.67, 2.71, 2.76, 2.78, 2.85], "C2–Rh(s)": [2.15], "O6–Rh(s)": [2.28], "C7–Rh(s)": [2.15], "C9–Rh(s)": [2.4], "O14–Rh(s)": [2.01], "C15–Rh(s)": [1.98], "C17–Rh(s)": [1.96]}, "own_bonds_Å": {"C2–C5": 1.45, "Rh1–O6": 2.13, "C5–O6": 1.32, "C5–C7": 1.46, "C7–C9": 1.44, "C9–C10": 1.51, "C9–O14": 1.31, "Rh1–C15": 2.01, "C15–O16": 1.18, "Rh1–C17": 2.01, "C17–O18": 1.18}, "bader_charge_e": -0.81, "bader_charges_e": {"Rh1": 0.39, "C2": -0.11, "C5": 0.66, "O6": -1.05, "C7": -0.11, "C9": 0.67, "C10": 0.02, "O14": -1.02, "C15": 0.82, "O16": -1.08, "C17": 0.83, "O18": -1.07}, "work_function_eV": {"clean": 5.14, "with_it": 5.25}, "d_band_centre_of_the_bonded_atoms_when_clean_eV": -1.74, "largest_move_of_a_slab_atom_Å": 0.13, "wavenumbers_cm-1": "38 59 67 79 83 101 108 134 161 165 175 190 199 250 300 316 338 348 353 362 372 384 389 397 421 491 541 610 633 693 801 863 905 919 979 992 999 1136 1214 1292 1319 1346 1395 1411 1415 1429 1794 1813 2935 2994 2997 3036 3044 3085", "poses_and_their_eV_above_it_on_the_structures_mesh": [["Rh to 5 Rh; C to 1 Rh (×5); O to 1 Rh (×2)", 0.0], ["Rh to 5 Rh; C to 1 Rh (×6); O to 1 Rh (×2)", 0.39], ["Rh to 5 Rh; C to 1 Rh (×4); H to 1 Rh; O to 1 Rh", 0.4]], "structure_Å": "Rh1 0.00 0.00 0.99; C2 2.47 -2.31 1.52; H3 3.10 -3.08 1.98; H4 1.39 -2.50 1.64; C5 2.89 -0.95 1.74; O6 2.04 0.05 1.59; C7 4.27 -0.67 2.11; H8 4.81 -1.52 2.54; C9 4.93 0.60 2.18; C10 6.33 0.66 2.72; H11 6.29 1.03 3.76; H12 6.83 -0.32 2.71; H13 6.93 1.38 2.14; O14 4.32 1.76 2.02; C15 -0.94 -1.55 1.86; O16 -0.95 -2.01 2.95; C17 -1.30 1.37 1.67; O18 -1.27 2.04 2.64; Rh(s) -0.13 1.34 -1.42; Rh(s) 0.42 -1.35 -1.41; Rh(s) 2.29 0.44 -0.64; Rh(s) -2.34 0.91 0.07; Rh(s) -1.80 -1.82 0.10; Rh(s) 2.84 -2.26 -0.60; Rh(s) 4.80 -0.48 0.04; Rh(s) 4.19 2.19 0.06"}, "run_times": ["a search for a fragment's poses with the learned potential PET-MAD (138 atoms): 1,636 s on 16 vCPUs (Intel Xeon).", "relaxations with a learned potential, and not DFT (138 atoms): 47 s on one shared H100.", "rev-vdW-DF2 relaxation of a slab, 5 runs (120 to 138 atoms): 124 to 1,718 s each on 16 vCPUs (AMD EPYC, Intel Xeon).", "rev-vdW-DF2 single point on a slab, with a search for lower electronic states, 3 runs (120 to 138 atoms): 351 to 770 s each on 16 vCPUs (AMD EPYC, Intel Xeon).", "r²SCAN+rVV10 single point on a slab, with a search for lower electronic states, 2 runs (120 to 138 atoms): 295 to 425 s each on 16 vCPUs (AMD EPYC, Intel Xeon).", "optB88-vdW single point on a slab, with a search for lower electronic states, 2 runs (120 to 138 atoms): 85 to 237 s each on 16 vCPUs (AMD EPYC, Intel Xeon).", "RPBE single point on a slab, with a search for lower electronic states, 2 runs (120 to 138 atoms): 104 to 174 s each on 16 vCPUs (AMD EPYC, Intel Xeon).", "rev-vdW-DF2 force constants of an adsorbate by finite differences in the DFT code, 3 runs (138 atoms): 2,507 to 3,634 s each on 16 vCPUs (Intel Xeon)."]}